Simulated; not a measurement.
{"formula": "Ca6Al2O", "space_group": "C2/m", "property": "surface energy and work function", "of": {"face": "(3 1 -1)", "termination": "Ca, with Ca at 0.09 Å and Ca at 1.44 Å beneath it as cut"}, "method": {"name": "r²SCAN on a slab", "program": "dft", "known_error": "In our r²SCAN tests on four faces of Fe and Ni, work functions were 0.25 to 1.0 eV too low, and Fe's mean surface energy matched measurement; other magnets' are untested."}, "notes": ["The slab was started in the crystal's magnetic order, and no other was tried at the face.", "The surface stress is rough: in our test on one face of a metal, it went from 0.8 to 1.9 N/m with the mesh and the thickness.", "The cut breaks 14.3 Ca–Al (3.30 to 3.63 Å) and 2.9 Ca–O (2.42 Å) bonds per nm², for the two new faces together.", "The slab is bare and stoichiometric. A learned potential (PET-OMat) chose its cut and starting positions, from which r²SCAN relaxed it. A reconstruction may have been missed, and no other thickness was tried."], "caution": "Some of these results are doubtful; see the notes after them.", "structure": {"cell": {"a": 11.832, "b": 7.116, "c": 7.189, "beta": 127.43}, "sites": [["Ca", "4i", 0.2459, 0, 0.2946], ["Ca", "8j", 0.0271, 0.2389, 0.7902], ["Al", "4i", 0.2495, 0, 0.7468], ["O", "2a", 0, 0, 0]], "relaxed_in": "r²SCAN", "starting_structure": "a calculated one from the Alexandria database", "slab": {"atoms": 36, "thickness_A": 13.8, "surface_cell": {"a": 6.9, "b": 10.12, "gamma": 89.6}}}, "values": {"surface_energy_J_per_m2": 0.6, "work_function_eV": 2.36, "tensile_surface_stress_averaged_over_directions_N_per_m": 0.9, "outer_atoms_move_out_from_slab_middle_A": {"Ca": -0.13}}, "ground_state": {"method": "r²SCAN", "program": "dft", "energy_above_hull_meV_per_atom": 52, "magnetic_order": "ferromagnetic", "kind_of_order_is_decided_in_this_method": false}, "notes_on_the_results": {"notes": ["Relaxing moves Ca atoms by up to 1.3 Å, so the values are of a face that has rearranged, and may no longer end as it was cut.", "The remaining notes are on the crystal's structure and ground state.", "The magnetic order is undecided, since a rougher run with opposed spins, which are slight within the atomic spheres, ended near or below parallel spins and wasn't followed up. DFT often gives a metal weak moments that the real one lacks, so this one's may not be real."]}, "run_times": {"this_property": ["The learned potential PET-OMat, first guess at the structure, which DFT may not use (9 atoms): 9 s on 4 vCPUs (Intel Xeon).", "The learned potential PET-OMat, screening and relaxations of candidate slabs, 3 runs (at most 96 atoms): from 37 s (1 face) to 4.3 min (12 faces) on 16 vCPUs, summing to 5.8 min.", "r²SCAN relaxation in a fixed cell, 3 runs (spin-polarised, cell with vacuum): from 77 s (18 atoms, 36 k-points, 5 steps) to 8.2 min (36 atoms, 24 k-points, 8 steps) on 16 vCPUs (AMD EPYC), summing to 11 min.", "r²SCAN single point, 6 runs (spin-polarised): from 30 s (9 atoms, 768 k-points) to 5.5 min (36 atoms, 48 k-points, cell with vacuum) on 16 vCPUs (AMD EPYC), summing to 10 min.", "Together these used 7.2 vCPU-hours.", "These runs were for 3 cuts of its faces together."]}}